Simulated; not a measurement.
{"formula": "CuInHfSe2S", "space_group": "Cmcm", "property": "refractive index and optical absorption", "method": {"name": "r²SCAN by independent particles, moved to HSE06's gap, without excitons, local fields, phonons or spin–orbit coupling", "program": "dft", "known_error": "In our tests on 54 crystals with direct gaps over 1.2 eV, it missed the refractive index measured below the gap by 3% on average, while Abbe numbers were about a quarter too high, and absorption near the edge was often only half the measured."}, "notes": ["The onsets share the error of HSE06's gap. In our tests on nine compounds of Cu with an early transition metal, HSE06 was usually too wide, by 0.3 eV on average, and in two such oxides of Ag it was within 0.25.", "The remaining notes are on the crystal's structure and ground state.", "r²SCAN puts Cu's and Ag's filled d levels too high, so such a compound's gap is typically 0.6 to 1.1 eV too narrow, and can close."], "caution": "Some of these results are doubtful; see the notes after them.", "values": {"refractive_index_at_long_wavelengths": 3.33, "electronic_permittivity": 11.1, "refractive_index_at_589_nm": 3.76, "refractive_index_at_589_nm_by_polarisation": {"along a": 3.65, "along b": 3.53, "along c": 4.09}, "birefringence_at_long_wavelengths": 0.15, "birefringence_at_589_nm": 0.561, "abbe_number": null, "onset_of_direct_absorption_at_1_per_μm_eV": 1.36, "onset_above_band_gap_eV": 0.2, "onset_of_direct_absorption_at_10_per_μm_eV": 2.4, "direct_absorption_at_589_nm_per_μm": 9.0, "efficiency_of_an_ideal_solar_cell_0.5_μm_thick_by_direct_absorption_percent": 28.7}, "structure": {"cell": {"a": 3.787, "b": 14.353, "c": 9.839}, "sites": [["Cu", "4c", 0, 0.4644, 0.25], ["In", "4c", 0, 0.7316, 0.25], ["Hf", "4a", 0, 0, 0], ["Se", "8f", 0, 0.3706, 0.0474], ["S", "4c", 0, 0.0574, 0.25]], "relaxed_in": "r²SCAN", "starting_structure": "a calculated one from the Open Quantum Materials Database"}, "ground_state": {"method": "r²SCAN", "program": "dft", "energy_above_hull_meV_per_atom": 71, "magnetic_order": "none"}, "notes_on_the_results": {"notes": ["Every transition is moved up by 0.43 eV, which makes the least direct gap 1.16 eV, as in HSE06. That is also its band gap.", "The transition across r²SCAN's least direct gap, at Γ, is weak: its Kane energy 2|p|²/m is 0.53 eV, as a mean over polarisations (0.00 along a, 0.00 along b and 1.6 along c). The first transition at that point whose mean Kane energy is 1 eV or more lies 0.89 eV higher.", "Some polarisation reaches 1 per μm at 1.21 eV, and at 1.43 eV all of them do, a spread of 0.22 eV. By axis, it is first reached at 1.43 eV along a, 1.36 eV along b and 1.21 eV along c.", "Up to 8 eV, the mean ε₂, smoothed by 0.1 eV, has a peak of 16 at 3.1 eV.", "Light of 589 nm lies above the direct gap, so the index there is the real part of a complex one, which we haven't tested and which can change fast with the wavelength. The mean index rises by 0.7115 from 656 to 486 nm, for an Abbe number of 3.9, which doesn't count, since the crystal absorbs at or near those wavelengths.", "Sunlight (AM1.5G) offers 41.8 mA/cm² above the band gap of 1.16 eV, of which a film 500 nm thick on a mirror, with no reflection at its front, absorbs 36.0. With only the radiative loss of a perfect absorber with that gap, a film's efficiency would be 28.7%."]}, "run_times": {"this_property": ["HSE06 single point with band energies (12 atoms, 81 k-points, bands at 7 k-points): 36 s on 16 vCPUs (AMD EPYC).", "HSE06 single point (12 atoms, 81 k-points): 31 s on 16 vCPUs (AMD EPYC).", "r²SCAN single point with independent-particle optics (12 atoms, 120 k-points, 60-point k-mesh for the optics, 157 bands, k·p interpolation between the k-points): 1.7 min on 4 vCPUs (AMD EPYC).", "r²SCAN single point with independent-particle optics (12 atoms, 120 k-points, 1 k-point for the optics, 28 empty bands): 31 s on 4 vCPUs (AMD EPYC).", "Together these used 27 vCPU-minutes."]}}